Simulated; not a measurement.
{"formula": "Hf7As2P2", "space_group": "Imm2", "property": "Bader charges", "method": {"name": "r²SCAN, with Bader's analysis of the density", "program": "our DFT code", "known_error": "In our tests on over 100 crystals, our DFT code's and VASP's mean charges of an element differed by 0.01 e in the median, and by about 0.3 e at most, in perchlorates, where our DFT code's match a calculation with all the electrons."}, "notes": ["Sites are numbered by element in the order of the structure's list, and are given only where an element's atoms differ by 0.05 e or more.", "A Bader charge is not an oxidation state: in a salt it's usually smaller, and in an alloy it also counts how the atoms share the space.", "Our own script averages the atoms' charges, and gives any maximum of the density on a bond between two like atoms of a non-metal or metalloid to those atoms.", "Electrons between the atoms, as in an electride, count as an atom's unless the density has a maximum there.", "The values leave out spin–orbit coupling."], "values": {"mean_charges_e": {"Hf": 1.09, "As": -1.77, "P": -2.03}, "charges_of_unlike_sites_e": {"Hf1": 1.09, "Hf2": 1.25, "Hf3": 0.82, "Hf4": 1.18, "As1": -1.73, "As2": -1.8}, "mean_basin_volumes_Å3": {"Hf": 16.5, "As": 23.6, "P": 21.2}}, "structure": {"cell": {"a": 3.555, "b": 14.025, "c": 8.239}, "sites": [["Hf", "2a", 0, 0, 0], ["Hf", "4d", 0, 0.1168, 0.4112], ["Hf", "4d", 0, 0.3227, 0.6193], ["Hf", "4d", 0, 0.3504, 0.2394], ["As", "2a", 0, 0, 0.6723], ["As", "2b", 0, 0.5, 0.7591], ["P", "4d", 0, 0.2476, 0.9222]], "relaxed_in": "r²SCAN", "starting_structure": "a calculated one from the Alexandria database"}, "ground_state": {"method": "r²SCAN", "program": "our DFT code", "energy_above_hull_meV_per_atom": 24, "magnetic_order": "none"}, "run_times": {"this_property": ["Our DFT code, r²SCAN single point with Bader charges (11 atoms, 480 k-points): 33 s on 16 vCPUs (AMD EPYC)."]}}